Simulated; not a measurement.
{"formula": "ScCoNiSn", "space_group": "F-43m", "property": "magnetic ground state among collinear orders", "method": {"name": "r²SCAN", "program": "dft", "known_error": "On metals of V to Ni other than oxides and halides in our tests, it told rightly whether a magnet has a net moment or is an antiferromagnet in 82 of 96, made strong magnets' net moments 14% too large on average, and gave moments to 13 of 22 that have no magnetic order. Its competing phases and elements may have used any of our builds. Put on one zero, their energies agreed within 0.13 meV per atom in nine of ten, but about one magnetic run in fifty ended in another state."}, "notes": ["The moments are spins alone, and a site's is that within a sphere whose radius is about 0.4 of its atom's shortest bond.", "The values with spin–orbit coupling rest on a further run, with no atom moved and the spins started along c. All the others leave it out.", "The polarisation is averaged over about 0.1 eV.", "Moments that are too large can reverse the polarisation's sign, as they do in iron.", "r²SCAN puts the magnetic metals Cr, Fe and Co too low in energy beside many of their compounds, so one that has been made can seem unstable, most of all where that element is among its competing phases.", "In our tests r²SCAN made most magnetic metals' net moments too large, a few by over half. A weak moment can be several times too large, and even a large one may not be real."], "caution": "Some of these results are doubtful; see the notes after them.", "values": {"magnetic_order": "ferromagnetic", "kind_of_order_is_decided_in_this_method": true, "net_moment_μB_per_formula_unit": 1.97, "magnetisation_T": 0.38, "site_moments_μB": {"Sc": -0.07, "Co": 1.58, "Ni": 0.57, "Sn": 0.04}, "spin_polarisation_at_fermi_level_percent": 48, "with_spin_orbit": {"sizes_of_spin_moments_μB": {"Co": 1.58, "Ni": 0.57}, "net_spin_moment_μB_per_formula_unit": 1.97}, "without_it_on_the_same_k_points": {"sizes_of_spin_moments_μB": {"Co": 1.58, "Ni": 0.57}, "net_spin_moment_μB_per_formula_unit": 1.97}, "list_of_orders": [{"order": "parallel spins", "energy_meV_per_magnetic_atom": 0}, {"order": "spins opposed in 1/6 of the Co–Ni pairs at 3.12 Å and 1/3 of the Co–Co pairs at 4.41 Å (0.4 μB on Ni)", "energy_meV_per_magnetic_atom": 23}, {"order": "spins opposed in 2/3 of the Co–Co pairs at 4.41 Å (0.1 μB on Ni)", "energy_meV_per_magnetic_atom": 30}]}, "structure": {"cell": {"a": 6.241}, "sites": [["Sc", "4a", 0, 0, 0], ["Co", "4c", 0.25, 0.25, 0.25], ["Ni", "4d", 0.75, 0.75, 0.75], ["Sn", "4b", 0.5, 0.5, 0.5]], "relaxed_in": "r²SCAN", "starting_structure": "a calculated one from the Materials Project"}, "ground_state": {"method": "r²SCAN", "program": "dft", "energy_above_hull_meV_per_atom": 22}, "notes_on_the_results": {"notes": ["By their coarse meshes of k-points, the list's energies can be several meV off.", "This is the lowest state found from eight collinear starts. The list's distances and energies, per Co or Ni atom, are from rougher runs with fewer k-points, on the structure relaxed from parallel spins. With the two compared states relaxed and with the full k-points, the best other state of short period (spins opposed in 1/3 of the Co–Ni pairs at 3.12 Å and 2/3 of Co–Co at 4.41 Å) lies 30 meV per Co or Ni atom higher. An order that turns over less often, as with two layers up and two down, or unevenly, as with one spin in four, lies closer to parallel spins, at +23 meV per Co or Ni atom in the rougher runs, but isn't counted as the best other state. The list leaves out further states, from +39 up.", "The minority spin has a gap of 0.19 eV, with the Fermi level within 0.05 eV of its upper edge."]}}